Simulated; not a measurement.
{"property": "charge levels of a point defect", "host": "rutile SnO₂", "formula": "SnO2", "space_group": "P4_2/mnm", "defect": "Sb on a site of Sn", "symbol": "Sb_Sn", "method": "The defects' values and the gaps are calculated by DFT, and not measured. The main ones are the hybrid HSE06's, with PBE0's and r²SCAN's beside them where those were obtained. The program is the DFT code, a plane-wave PAW code, at 420 eV, with one mean-value k-point in each supercell. In every functional the cell is held at r²SCAN's lattice, and the host's sites and the distances between them are r²SCAN's. At each charge r²SCAN relaxed many starts in the small cell (sites, bonds made or broken, spins and random moves), and the best of those in the main cell. HSE06 then relaxed the best few at the charges that might be stable, with further starts where a carrier might settle on one atom. PBE0, whose gap is wider, relaxed HSE06's lowest states again. Charged cells have Kumagai and Oba's correction (Phys. Rev. B 89, 195205), by our own code, with the static permittivity. Band edges are the perfect crystal's in the same functional, a hybrid's from a coarse mesh plus r²SCAN's change to a fine one, and they aren't shifted to the measured gap. As a check of the size, r²SCAN's lowest structures were relaxed again in the large cell. There is no spin–orbit coupling, dispersion term or vibrational energy. Each run's spin is collinear and fixed. Open shells with no net spin were tried only on dangling bonds in a covalent crystal, or where some moments had turned over by themselves. Holes on separate anions were mostly tried only with parallel spins, so their net spin is undecided.", "known_error": "Against 60 measured levels of pairs, most of them in Si and none a deep one in an oxide, this method's HSE06 missed by 0.09 eV on average and by at most 0.42, so close levels or spins may be in the wrong order, and 14 of the 60 came out metastable or at or beyond a band's edge. Against 18 measured binding energies HSE06 missed by 0.21 eV on average and by at most 0.74, nearly always binding too strongly. Other functionals' values weren't checked against measurements. Levels in wide-gap oxides and nitrides are probably less sure, since they move with the share of exact exchange. The large cell moved about 95% of r²SCAN's levels and bindings by 0.09 eV or less, though it tends to move a layered host's further. Searching 61 defects again, with three times the random moves, found a lower state in HSE06 for 5 of them, by 0.2 to 0.5 eV, and at 7 of 183 stable charges.", "definitions": "Each charge has the lowest sites, shape and spin that were found for it, so a level may join states on unlike sites. Levels are thermodynamic. Stable charges, structures and unlabelled values are HSE06's. A level at or just beyond an edge is of a localised state, and may lie inside the real gap, above all where HSE06's is too narrow. Another functional's values are for the same charges, from its own valence band, and may lie outside its own gap. They're left out where no such state was obtained in it, or its lowest isn't counted. A state isn't counted if a carrier has over 30% of its weight spread on the far half of the atoms, so shallow, hydrogen-like levels are missing, and such a donor or acceptor shows as charged across the gap. Nor is one in which the host breaks down at an extreme charge, by joining its anions with more holes than the parts bring or by further atoms leaving their sites, though most that have a milder charge's shape do count, as do most pairs with v_O at +2. Such states weren't searched in full. A state's energy is its cell's less the perfect cell's, with its electrons exchanged at the valence band's top and no reservoir for its atoms. Its nearest atoms are in Å from its middle. An atom's moment is the spin in its share of the cell, which can be a neighbour's dangling bond's. A small v is a vacancy.", "notes_with_values_in_HSE06_unless_they_name_another_method": [], "band_gap_eV": {"HSE06": 2.84, "PBE0": 3.55, "r2SCAN": 1.77}, "stable_charges_in_HSE06": [1], "charge_transition_levels": [], "states": [{"method": "HSE06", "charge": 1, "stable_for_fermi_levels_eV": [0.0, 2.84], "net_spin_μB": 0, "structure": "One Sb lies on a 6-fold site of Sn, with 6 O at 2.00 Å.", "energy_eV": {"HSE06": -462.06}, "of_which_Kumagai_Oba_correction_eV": 0.164, "nearest_atoms": ["Sb 0.00 0.00 0.00", "O 0.90 -0.90 -1.53", "O -0.90 0.90 -1.53", "O -0.90 0.90 1.53", "O 0.90 -0.90 1.53", "O -1.41 -1.41 0.00", "O 1.41 1.42 0.00"]}], "search": {"charges_tried": [-1, 0, 1], "r2SCAN_relaxations_in_the_small_cell": 159, "r2SCAN_relaxations_in_the_main_cell": 3, "HSE06_relaxations": 1}, "host_crystal": {"lattice": "relaxed in r²SCAN", "primitive_cell_Å": ["0.0000 0.0000 3.2003", "4.7600 0.0000 0.0000", "0.0000 4.7600 0.0000"], "atoms_Å": ["Sn 0.0000 0.0000 0.0000", "Sn 2.3800 2.3800 1.6002", "O 1.4560 1.4560 0.0000", "O 3.3040 3.3040 0.0000", "O 0.9240 3.8361 1.6002", "O 3.8361 0.9240 1.6002"], "static_permittivity_in_r2SCAN_xx_yy_zz": [11.9, 11.9, 9.6], "supercells": {"small": {"atoms": 72, "nearest_image_Å": 9.6}, "main": {"atoms": 120, "nearest_image_Å": 12.4, "matrix": [[-2, 2, -1], [2, -1, -2], [-2, -2, 1]], "k_point": [0.188, -0.23, 0.25]}, "large": {"atoms": 288, "nearest_image_Å": 16.5}}}, "run_times": ["search of many r²SCAN relaxations, four at a time, in the small cell, 3 runs (72 atoms): 563 to 1,164 s each on 16 vCPUs (AMD EPYC).", "r²SCAN relaxation, in the main cell, 4 runs: 39 to 67 s each on 8 vCPUs (AMD EPYC).", "HSE06 band edges, in the primitive cell (6 atoms): 9 s on 32 vCPUs (AMD EPYC).", "r²SCAN band edges, in the primitive cell, 2 runs (6 atoms): 8 s each on 32 vCPUs (AMD EPYC).", "HSE06 relaxation, in the main cell, 2 runs: 5 to 6 s each on one H100.", "r²SCAN relaxation, in the large cell, 2 runs: 4 to 6 s each on one H100.", "PBE0 relaxation, in the main cell, 2 runs: 5 to 6 s each on one H100.", "PBE0 band edges, in the primitive cell (6 atoms): 8 s on 32 vCPUs (AMD EPYC)."]}